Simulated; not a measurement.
{"formula": "CrCo2Ir", "space_group": "Cmcm", "property": "magnetic moments under pressure", "method": {"name": "r²SCAN, from cells of slightly less and more volume with the shape and atoms relaxed, at 0 K", "program": "dft", "known_error": "In our tests of r²SCAN on three strongly magnetic metals, the net moment's fall with pressure was within 12% of the measured one in two of them, but three times too small in YFe₂, and in 29 crystals whose d ln m/d ln V was 1 or more, another meta-GGA found no magnetic order in half, and typically differed by a factor of two in the rest."}, "notes": ["The values leave out spin–orbit coupling.", "The remaining notes are on the crystal's structure and ground state.", "r²SCAN puts the magnetic metals Cr, Fe and Co too low in energy beside many of their compounds, so one that has been made can seem unstable, most of all where that element is among its competing phases.", "r²SCAN can give a metal moments that are too large, or that the real one lacks, and can choose the wrong order."], "structure": {"cell": {"a": 5.167, "b": 9.026, "c": 4.169}, "sites": [["Cr", "4c", 0, 0.1682, 0.25], ["Co", "8g", 0.2483, 0.9219, 0.25], ["Ir", "4c", 0, 0.665, 0.25]], "relaxed_in": "r²SCAN", "starting_structure": "a calculated one from the Open Quantum Materials Database"}, "values": {"log_moment_slope_with_log_volume": 1.59, "hydrostatic_bulk_modulus_GPa": 191}, "ground_state": {"method": "r²SCAN", "program": "dft", "energy_above_hull_meV_per_atom": 79, "magnetic_order": "ferrimagnetic"}, "notes_on_the_results": {"notes": ["With 2% less and more volume (steps of 0.02 in ln V), and the shape and atoms relaxed, in the same magnetic order, the pressure changes by +4.01 and −3.64 GPa, which is a bulk modulus of 191 GPa. Each 1% of volume changes a by 0.30%, b by 0.34% and c by 0.36%.", "The integral of the spin density's size, which is 1.81 μB per atom, changes by −3.26% when squeezed and by +3.09% when stretched, so d ln m/d ln V is 1.59. The net moment changes by +0.021 and −0.021 μB per formula unit."]}, "run_times": {"this_property": ["r²SCAN relaxation in a fixed cell, 8 runs (8 atoms, 864 k-points, spin-polarised): from 17 s (2 steps) to 34 s (4 steps) on 16 vCPUs (AMD EPYC), summing to 3.1 min."]}}